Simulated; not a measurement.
{"formula": "ScPt2In7", "space_group": "I4/mmm", "property": "Bader charges", "method": {"name": "r²SCAN, with Bader's analysis of the density", "program": "our DFT code", "known_error": "In our tests on over 100 crystals, our DFT code's and VASP's mean charges of an element differed by 0.01 e in the median, and by about 0.3 e at most, in perchlorates, where our DFT code's match a calculation with all the electrons."}, "notes": ["Sites are numbered by element in the order of the structure's list, and are given only where an element's atoms differ by 0.05 e or more.", "A Bader charge is not an oxidation state: in a salt it's usually smaller, and in an alloy it also counts how the atoms share the space.", "Our own script averages the atoms' charges, and gives any maximum of the density on a bond between two like atoms of a non-metal or metalloid to those atoms.", "Electrons between the atoms, as in an electride, count as an atom's unless the density has a maximum there.", "The values leave out spin–orbit coupling."], "structure": {"cell": {"a": 4.43, "c": 22.892}, "sites": [["Sc", "2a", 0, 0, 0], ["Pt", "4e", 0, 0, 0.3208], ["In", "2b", 0, 0, 0.5], ["In", "4d", 0, 0.5, 0.25], ["In", "8g", 0, 0.5, 0.1045]], "relaxed_in": "r²SCAN", "starting_structure": "a calculated one from the Alexandria database"}, "values": {"mean_charges_e": {"Sc": 1.38, "Pt": -1.3, "In": 0.17}, "charges_of_unlike_sites_e": {"In1": -0.47, "In2": 0.7, "In3": 0.07}, "mean_basin_volumes_Å3": {"Sc": 13.6, "Pt": 25.2, "In": 22.9}}, "ground_state": {"method": "r²SCAN", "program": "our DFT code", "energy_above_hull_meV_per_atom": 40, "magnetic_order": "none"}, "run_times": {"this_property": ["Our DFT code, r²SCAN single point with Bader charges (10 atoms, 512 k-points): 54 s on 4 vCPUs (Intel Xeon)."]}}